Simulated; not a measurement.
{"material": "amorphous Cu₄₄Zr₄₄Al₈Co₂Hf₂", "nominal_atomic_percent": {"Al": 8.0, "Co": 2.0, "Cu": 44.0, "Hf": 2.0, "Zr": 44.0}, "how_its_cells_were_made": "The learned potential PET-OMat-S 1.0 cooled 6 melts of about 100 atoms (starting temperature 2100 to 2200 K) at 23 to 24 K/ps, with its pressure corrected to DFT's, to 45% of their starting temperature, and then to 300 K in a few ps. VASP, in r²SCAN at one k-point, with collinear spin from a ferromagnetic start, then relaxed each glass's atoms and volume at 0 K. So fast a quench leaves more disorder than a real glass has, and the composition may really crystallise or unmix.", "cell": "Number 4 of 6. One cell's values scatter about the glass's.", "atoms_in_the_cell": {"Al": 8, "Co": 2, "Cu": 44, "Hf": 2, "Zr": 44}, "structure": {"method": "A learned potential's quench, relaxed in r²SCAN by VASP.", "cubic_cell_side_angstrom": 11.976, "positions_angstrom": {"Al": [[0.74, 0.88, 9.6], [2.23, 2.82, 10.86], [11.08, 5.65, 7.51], [11.34, 6.51, 1.67], [9.29, 6.83, 9.3], [7.84, 0.8, 5.51], [7.61, 0.13, 11.2], [7.38, 8.28, 5.48]], "Co": [[10.18, 0.31, 6.24], [1.28, 11.52, 1.81]], "Cu": [[11.17, 4.13, 0.54], [11.46, 2.98, 10.42], [3.36, 11.77, 7.13], [6.41, 10.54, 9.73], [0.63, 3.14, 2.65], [4.81, 8.82, 10.64], [11.37, 10.01, 6.38], [2.63, 5.34, 10.25], [5.07, 7.78, 6.22], [4.73, 8.17, 1.66], [3.3, 11.22, 4.92], [6.95, 7.08, 1.55], [9.69, 7.8, 6.41], [2.32, 0.27, 11.5], [0.52, 5.46, 3.66], [2.08, 8.45, 9.89], [5.0, 11.45, 11.78], [7.83, 7.8, 11.09], [10.51, 8.12, 11.45], [5.19, 3.79, 2.42], [11.08, 1.96, 8.15], [6.94, 5.51, 9.2], [10.33, 0.63, 10.58], [9.09, 8.55, 1.4], [4.39, 3.86, 11.97], [10.93, 11.28, 8.52], [6.61, 8.96, 3.24], [4.19, 5.77, 1.59], [5.08, 5.14, 6.39], [8.17, 2.14, 2.9], [4.45, 1.56, 10.76], [1.48, 6.6, 8.32], [6.83, 2.17, 10.04], [3.14, 7.17, 11.77], [7.39, 4.58, 1.86], [0.14, 10.9, 4.33], [2.03, 9.8, 3.49], [1.26, 10.48, 8.28], [10.38, 5.51, 5.2], [4.84, 9.71, 7.84], [2.99, 1.59, 8.78], [4.16, 8.8, 4.17], [0.87, 7.79, 0.14], [6.94, 4.08, 11.37]], "Hf": [[8.74, 10.23, 7.11], [9.17, 9.96, 10.16]], "Zr": [[3.04, 4.19, 3.72], [9.01, 5.71, 0.17], [0.8, 0.5, 6.62], [8.65, 0.89, 8.4], [11.56, 8.44, 8.45], [9.37, 10.02, 4.16], [9.06, 2.4, 0.31], [4.66, 3.85, 9.29], [9.74, 11.39, 1.04], [5.49, 6.42, 3.93], [8.83, 6.83, 3.46], [3.42, 10.87, 9.63], [0.15, 1.46, 0.66], [7.18, 3.87, 4.42], [10.16, 4.05, 2.96], [5.17, 1.49, 4.13], [11.69, 9.4, 2.07], [9.14, 3.89, 9.36], [5.83, 10.64, 5.52], [1.83, 1.09, 3.81], [1.17, 3.79, 8.39], [11.83, 7.82, 4.82], [1.76, 4.81, 0.86], [6.78, 9.64, 0.54], [2.49, 9.03, 6.4], [2.26, 7.31, 2.73], [2.76, 9.75, 0.56], [0.24, 10.38, 10.99], [5.61, 0.6, 8.18], [5.56, 6.32, 11.34], [0.43, 3.39, 5.44], [11.77, 5.89, 10.46], [9.58, 3.02, 6.23], [6.13, 1.82, 0.98], [10.51, 0.98, 3.76], [7.94, 5.79, 6.67], [6.75, 3.03, 7.21], [7.3, 11.64, 2.84], [3.41, 2.82, 6.4], [6.93, 8.25, 8.49], [2.4, 6.0, 5.92], [4.17, 6.9, 8.51], [3.2, 1.78, 1.45], [4.47, 11.01, 2.51]]}}, "density": {"method": "The volume that VASP's r²SCAN gave after the learned potential's quench.", "known_error": "Against 31 measured amorphous metals it was 3% high on average, and its root-mean-square error in a change was 9%.", "g_per_cm3": 7.25}}